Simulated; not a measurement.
{"formula": "Hf3N4", "space_group": "C2/m", "property": "self-trapping of a carrier as a small polaron", "of": {"carrier": "hole"}, "method": {"name": "r²SCAN supercell at one k-point, searched from several distortions in PBEsol, with the carrier's self-interaction avoided by taking its energy from an orbital of the distorted, neutral cell and its forces from a run with a twentieth of it", "program": "VASP 6.6.1, with our DFT code for the permittivities", "known_error": "In 34 cases in oxides and halides, of which only three were free holes, it agreed with measurement on whether a carrier traps itself."}, "notes": ["A starting distortion around a single atom was calculated for N, and for no other element.", "The values leave out spin–orbit coupling.", "The remaining notes are on the crystal's structure and ground state.", "The gap in r²SCAN is typically 20 to 30% too narrow, by our tests."], "values": {"trapping_energy_eV": 0.0}, "structure": {"cell": {"a": 10.579, "b": 3.201, "c": 5.631, "beta": 105.48}, "sites": [["Hf", "2a", 0, 0, 0], ["Hf", "4i", 0.2272, 0, 0.7262], ["N", "4i", 0.1547, 0, 0.3401], ["N", "4i", 0.3799, 0, 0.1098]], "relaxed_in": "r²SCAN", "starting_structure": "a calculated one from the Open Quantum Materials Database"}, "ground_state": {"method": "r²SCAN", "program": "our DFT code", "energy_above_hull_meV_per_atom": 0, "magnetic_order": "none"}, "notes_on_the_results": {"notes": ["The supercell has 63 atoms, and its images lie 9.6 Å apart. In that cell, at one mean-value k-point, away from Γ, VASP relaxed two starting distortions with PBEsol, in which none bound the hole, and then the likeliest of them with r²SCAN. In r²SCAN, at that k-point, the undistorted cell's highest filled orbital is 78% on N and 22% on Hf, counting only what lies within spheres about the atoms.", "No self-trapped hole was found. From the likeliest starting structure it spread too far to count as localised in both functionals, even when the forces that it exerts on the atoms were artificially increased. So the trapping energy is given as 0. A large polaron, wider than the cell, isn't ruled out."]}, "run_times": {"this_property": ["Our DFT code, r²SCAN single point (7 atoms, 108 k-points): 7 s on 4 vCPUs (Intel Xeon).", "Our DFT code, r²SCAN DFPT Γ-point phonons, permittivity and Born charges with their ground state (7 atoms, 240 k-points, further k-points of its own for the field's response): 59 s on 16 vCPUs (AMD EPYC).", "pydefect, finite-size charge corrections, 2 runs: 3 s each on 4 vCPUs (Intel Xeon)."]}}